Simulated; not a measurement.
{"formula": "FePd2Pt9", "space_group": "P4/mmm", "property": "orbital make-up of the electronic states", "method": {"name": "r²SCAN, with Löwdin's projections of the states", "program": "our DFT code", "known_error": "In our tests on 61 crystals, our DFT code and VASP agreed within 0.05 eV on a centre and 1 point on a share nine times in ten, but another choice of orbitals often changes a share by 10 to 60% of itself, and typically moves a centre by 0.1 eV, or by 0.3 for an early metal's d and 0.7 for a metal's p."}, "notes": ["Our DFT code projects the states on free atoms' orbitals, made orthogonal by Löwdin's method, and our own script averages over energy, so counts and shares are approximate.", "A shell's centre is the mean energy of the middle 80% of its filled states, over all its element's atoms, and its marks are the means around their 10% and 90% points. Its count includes its share of the bonds, so a formally empty shell has one too.", "Energies are from the Fermi level, and states are counted down to −12 eV. A shell may have gaps between its marks, so its centre is a mean and needn't be a level. Weight in a distant band can pull a mark far out, and the centre too.", "Densities of states are of both spins, and are converged to about 5%, except beside narrow peaks and in dips. Those at the Fermi level are averaged over about 0.1 eV, so beside a steep edge they take in its tail.", "The rest of the states lies in shells that aren't named, such as most elements' outer s, or in no orbital, as between the atoms. Most metals' empty p shells aren't projected on, so their neighbours' counts and shares take in part of that weight.", "These states are calculated without spin–orbit coupling, which would split Pt 5d.", "The remaining notes are on the crystal's structure and ground state.", "r²SCAN puts the magnetic metals Cr, Fe and Co too low in energy beside many of their compounds, so one that has been made can seem unstable, most of all where that element is among its competing phases.", "r²SCAN can give a metal moments that are too large, or that the real one lacks, and can choose the wrong order."], "values": {"filled_shells": {"Fe 3d": {"electrons_per_atom": 6.3, "centre_eV": -4.15, "lower_mark_eV": -6.2, "upper_mark_eV": -1.4}, "Pd 4d": {"electrons_per_atom": 9.3, "centre_eV": -2.77, "lower_mark_eV": -5.5, "upper_mark_eV": -0.5}, "Pt 5d": {"electrons_per_atom": 8.9, "centre_eV": -3.42, "lower_mark_eV": -6.0, "upper_mark_eV": -0.8}}, "states_at_the_fermi_level_per_eV_per_atom": 1.13, "mean_states_per_eV_per_atom_in_ranges_from_the_fermi_level": {"−1.5 to 0 eV": 1.27, "−0.3 to 0 eV": 1.41, "0 to 0.3 eV": 0.92, "0 to 1.5 eV": 0.66}, "shares_at_the_fermi_level_percent": {"Pt 5d": 74, "Pd 4d": 18, "Fe 3d": 2, "the rest": 6}, "states_at_the_fermi_level_per_eV_per_atom_of_its_element": {"Fe 3d": 0.31, "Pd 4d": 1.21, "Pt 5d": 1.11}}, "structure": {"cell": {"a": 3.911, "c": 11.77}, "sites": [["Fe", "1a", 0, 0, 0], ["Pd", "2g", 0, 0, 0.3318], ["Pt", "1c", 0.5, 0.5, 0], ["Pt", "2e", 0, 0.5, 0.5], ["Pt", "2h", 0.5, 0.5, 0.3298], ["Pt", "4i", 0, 0.5, 0.1604]], "relaxed_in": "r²SCAN", "starting_structure": "a calculated one from the Alexandria database"}, "ground_state": {"method": "r²SCAN", "program": "our DFT code", "energy_above_hull_meV_per_atom": 1, "magnetic_order": "antiferromagnetic"}, "notes_on_the_results": {"notes": ["Within 1.5 eV of the Fermi level the density of states, per eV and atom and averaged over about 0.1 eV, is highest (1.48) at −0.20 eV. Within 1.5 eV of the Fermi level it is lowest (0.27) at +1.40 eV."]}, "run_times": {"this_property": ["Our DFT code, r²SCAN single point with density of states (24 atoms, 243 k-points, 867-point k-mesh for the density of states, spin-polarised): 1.7 min on 16 vCPUs (AMD EPYC)."]}}